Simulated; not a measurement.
{"formula": "CsBeUS4", "space_group": "P2_1/m", "property": "effective masses", "method": {"name": "r²SCAN+rVV10 without spin–orbit coupling or phonons, as the bare bands' conductivity masses, averaged over each edge's carriers at 300 K", "program": "The DFT code and BoltzTraP2 26.3.1", "known_error": "We have no test on magnets or on f bands, whose masses depend strongly on the functional."}, "notes": ["A carrier's mass is the harmonic mean over directions.", "The distance to the next band is the least at one k-point, among the states within 0.1 eV of the edge.", "The masses are averaged over magnetic domains.", "The moments are held in their order, which a real crystal may have lost at 300 K. Another order, even of nearly the same energy, can halve or double a heavy mass.", "Values are capped at 50 mₑ. A heavier mass is only rough, and the interpolation's noise can make it far too light.", "In reality an actinide's 5f bands are much changed by spin–orbit coupling and by correlation, which are left out, so the figures for any edge that is made of them are only a rough guide.", "The remaining notes are on the crystal's structure and ground state.", "A partly filled 5f shell has several states in r²SCAN, and a calculation can end in one that is up to 0.1 eV per atom above the lowest, with another gap and another ranking of the magnetic orders.", "The ground state's moments on uranium are the spins alone, without the orbital moments that spin–orbit coupling brings. The real moments on uranium, and their order, may be quite different, or they may vanish.", "r²SCAN puts the filled 5f levels of uranium too high and the empty ones too low, so the real gap may be much wider than r²SCAN's.", "The ground state's two gaps alone don't show whether spin–orbit coupling has inverted the bands.", "r²SCAN+rVV10 can choose the wrong magnetic order, or give one to a crystal that really has none."], "caution": "Some of these results are doubtful; see the notes after them.", "values": {"electron_mass_mₑ": 2.6, "electron_masses_by_direction_mₑ": {"along a": 0.92, "along b": 19, "normal to the ab plane": "over 50"}, "electron_density_of_states_mass_mₑ": 5.0, "effective_density_of_conduction_states_at_300_K_per_cm3": 2.8e+20, "distance_to_the_next_conduction_band_of_its_spin_eV": 0.27, "hole_mass_mₑ": 0.61, "hole_masses_by_direction_mₑ": {"along b": 0.29, "along a": 0.65, "normal to the ab plane": "over 50"}, "hole_density_of_states_mass_mₑ": 1.4, "effective_density_of_valence_states_at_300_K_per_cm3": 4e+19, "distance_to_the_next_valence_band_of_its_spin_eV": 0.09}, "structure": {"cell": {"a": 6.091, "b": 6.349, "c": 9.208, "beta": 107.97}, "sites": [["Cs", "2e", 0.2022, 0.25, 0.4477], ["Be", "2e", 0.1302, 0.25, 0.8431], ["U", "2e", 0.6896, 0.25, 0.9484], ["S", "2e", 0.1329, 0.25, 0.0703], ["S", "2e", 0.7926, 0.25, 0.698], ["S", "4f", 0.3294, 0.5041, 0.8096]], "relaxed_in": "r²SCAN+rVV10", "starting_structure": "a calculated one from the Alexandria database"}, "ground_state": {"method": "r²SCAN+rVV10", "program": "dft", "energy_above_hull_meV_per_atom": 45, "magnetic_order": "antiferromagnetic"}, "notes_on_the_results": {"notes": ["Electrons: 0.92 mₑ along a, 18.8 along b and 2700 normal to the ab plane, with a harmonic mean of 2.64. Their density-of-states mass, with all bands and valleys, is 4.99 mₑ. At the edge's own wavevector, the next band of its spin lies 0.40 eV higher. Among the states within 0.1 eV of the edge, that vertical distance falls to about 0.27 eV.", "Holes: 0.29 mₑ along b, 0.65 along a and 130 normal to the ab plane, with a harmonic mean of 0.61. Their density-of-states mass, with all bands and valleys, is 1.37 mₑ. At the edge's own wavevector, the next band of its spin lies 0.20 eV lower. Among the states within 0.1 eV of the edge, that vertical distance falls to about 0.09 eV.", "The gap of these bands, 0.24 eV, is well under HSE06's, 1.05, so a light band's mass is probably too light.", "The magnetic cell is twice as large as the crystal's primitive cell. That folds the bands, so the next band can be the same one, brought from another wavevector."]}, "run_times": {"this_property": ["r²SCAN+rVV10 single point with band energies, 7 runs (28 atoms, 60 k-points, spin-polarised): from 73 s (bands at 46 k-points) to 5.6 min (bands at 320 k-points) on 16 vCPUs (Intel Xeon), summing to 21 min.", "BoltzTraP2, band interpolation and Boltzmann transport (28 atoms, 12 bands, 702 irreducible k-points): 26 s on 4 vCPUs (Intel Xeon).", "Together these used 5.5 vCPU-hours."]}}